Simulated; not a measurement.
{"formula": "Ti3Ir", "space_group": "Pm-3n", "property": "sound speeds, the Debye temperature, and rough estimates of the thermal conductivity", "method": {"name": "Christoffel's equation for sound, starting from the crystal as relaxed in r²SCAN", "program": "dft", "in_general": "The elastic constants, from strained cells in the ground state's own method, give the speeds and the Debye temperature. Cahill's model gives the conductivity of a glass, and Slack's formula a rough one for the crystal, with no scattering calculated and the anharmonicity guessed from Poisson's ratio. In our test on 51 measured crystals, with r²SCAN's elastic constants, Slack's was typically off by a factor of 2.6, either way. The ground state's own program gives the stresses. Our own scripts fit the elastic constants to them, and apply the published formulas."}, "values": {"longitudinal_sound_speed_of_a_polycrystal_in_km/s": null, "shear_sound_speed_of_a_polycrystal_in_km/s": null, "Debye_mean_of_the_sound_speeds_in_km/s": null, "highest_sound_speed_in_any_direction_in_km/s": null, "lowest_sound_speed_in_any_direction_in_km/s": null, "acoustic_impedance_of_a_polycrystal_in_MRayl": null, "Debye_temperature_from_the_elastic_constants_in_K": null, "least_lattice_thermal_conductivity_at_300_K_by_Cahill's_model_in_W/(m_K)": null, "lattice_thermal_conductivity_at_300_K_by_Slack's_formula_in_W/(m_K)": null}, "structure": {"cell": {"a": 5.004}, "sites": [["Ti", "6c", 0.25, 0, 0.5], ["Ir", "2a", 0, 0, 0]], "relaxed_in": "r²SCAN", "starting_structure": "a measured one from the Crystallography Open Database"}, "notes_on_the_results": {"notes": ["Sound, from the elastic constants by the DFT code's r²SCAN: not settled. A strained cell lies 0.7 meV per atom lower than it would if its stress were linear in the strain, so the stresses give no reliable elastic constants. That can happen where a strain lets an open shell's orbitals or spins settle into another state, or where the crystal is near an instability."], "on_the_method": {"caveats": ["Its ground state is ferrimagnetic by opposed spins, unequal in size or number, on sites that are all alike in the starting structure."]}}, "run_times": {"this_calculation": ["r²SCAN relaxation in a fixed cell for the elastic constants, 5 runs (8 atoms, 14×14×14 k-mesh, spin-polarised): from 2.4 min (3 steps) to 8.5 min (4 steps) on 16 vCPUs, summing to 22 min.", "r²SCAN single point for the elastic constants (8 atoms, 14×14×14 k-mesh, spin-polarised): 79 s on 16 vCPUs (Intel Xeon).", "Together these used 6.2 vCPU-hours."]}}